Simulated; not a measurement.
{"formula": "Ti5VAu2", "space_group": "P-4m2", "property": "altermagnetism and spin splitting", "method": {"name": "r²SCAN", "program": "dft", "known_error": "Its classing of a given order agreed with a second analysis for all 137 antiferromagnets in our tests, so it is as sure as the calculated order and structure."}, "notes": ["In the calculated order, spins are opposed in half of the V–V pairs at 5.04 Å and in all at 5.09 Å. The real crystal's pattern can be another.", "The values leave out spin–orbit coupling.", "The remaining notes are on the crystal's structure and ground state.", "r²SCAN can give a metal moments that are too large, or that the real one lacks, and can choose the wrong order."], "structure": {"cell": {"a": 5.044, "c": 5.088}, "sites": [["Ti", "1a", 0, 0, 0], ["Ti", "4k", 0.2473, 0.5, 0.258], ["V", "1d", 0, 0, 0.5], ["Au", "2g", 0, 0.5, 0.7579]], "relaxed_in": "r²SCAN", "starting_structure": "a calculated one from the Open Quantum Materials Database"}, "values": {"is_altermagnet": false, "largest_spin_moment_within_a_sphere_μB": 1.63}, "ground_state": {"method": "r²SCAN", "program": "dft", "energy_above_hull_meV_per_atom": 0, "magnetic_order": "antiferromagnetic"}, "notes_on_the_results": {"notes": ["It isn't an altermagnet, since a translation takes one spin's atoms to the other's, which makes the two spins' bands the same at every k-point. None of the orders that were searched is one."]}}